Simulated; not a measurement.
{"formula": "YSc3Se6", "space_group": "P2_1/m", "property": "doping limits", "method": {"name": "r²SCAN supercells of the charged native defects, at one k-point, corrected for their size, and set against HSE06's band edges", "program": "VASP 6.6.1, with our DFT code for the band edges and the permittivity, and pydefect 0.10.1 for the correction", "known_error": "Where two crystals' limits differed by 0.75 eV or more, the one with the lower value had reached the higher measured carrier density in 26 of 26 p-type pairs, mostly against three oxides, and 36 of 47 n-type ones, and in wide gaps the limits can be too hopeful by 0.7 eV or more."}, "notes": ["The limits are from vacancies of Y, Sc and Se; interstitial Y, Sc and Se; the antisites Se on Y, Se on Sc, Y on Se and Sc on Se. Of the sites of Se, only three were calculated. Net charges are in brackets, with any spin. With its electrons paired, each is taken at its usual charges, or, if it has none, at growing charges of both signs, up to one that is too great for it, and beyond 4 only as far as its ions' full charges lead. Unpaired electrons are tried where one of those states has a level for them. A listed state needn't be the defect's stable one anywhere in the gap, and at a high charge may include carriers that the host traps beside it. The supercell has 60 atoms, and its images lie 11.4 Å apart. There, at one mean-value k-point, away from Γ, VASP relaxed 123 defect structures with PBEsol, and then, with r²SCAN, each defect's best at each charge that it held. A relaxation stops, often at its first step in the second functional, once it is predicted to gain under 4 meV more in the first or 8 meV in the second, and that gain is counted. One that runs out of steps may have up to 50 meV left. The size correction (after Kumagai and Oba) uses a static permittivity of 18 to 22 by axis.", "A limit is the Fermi level at which the first of these native defects costs nothing, and says nothing of whether a dopant dissolves or is shallow."], "structure": {"cell": {"a": 11.561, "b": 3.909, "c": 11.381, "beta": 112.37}, "sites": [["Y", "2e", 0.0491, 0.25, 0.2056], ["Sc", "2e", 0.1662, 0.25, 0.5957], ["Sc", "2e", 0.437, 0.25, 0.338], ["Sc", "2e", 0.7058, 0.25, 0.9802], ["Se", "2e", 0.1064, 0.25, 0.9684], ["Se", "2e", 0.3923, 0.25, 0.5616], ["Se", "2e", 0.4534, 0.25, 0.113], ["Se", "2e", 0.7418, 0.25, 0.757], ["Se", "2e", 0.7911, 0.25, 0.2385], ["Se", "2e", 0.9264, 0.25, 0.5878]], "relaxed_in": "r²SCAN", "starting_structure": "a calculated one from the Alexandria database"}, "values": {"host_band_gap_eV": 1.17, "p_type_limit_above_valence_band_eV": null, "n_type_limit_below_conduction_band_eV": -0.61, "growth_for_these_limits": "the best for each doping"}, "ground_state": {"method": "r²SCAN", "program": "our DFT code", "energy_above_hull_meV_per_atom": 38, "magnetic_order": "none"}, "notes_on_the_results": {"notes": ["Aligned by the mean electrostatic potential, HSE06's valence-band top lies 0.21 eV below r²SCAN's, and its conduction-band bottom 0.18 eV above r²SCAN's, whose gap is 0.78 eV with the supercell's settings. The chemical potentials are bounded by the crystal's competing phases, calculated in our DFT code with r²SCAN at 0 K. Any lower form of its own formula is ignored. These energies put the crystal 38 meV per atom above its competing phases of other formulas, so it is taken as level with them, which narrows the chemical potentials' range or fixes them.", "p-type limit: not settled, since the whole cell rearranged around one form of Sc on Se (5+), which might pin first. The structures that did settle put it at −0.10 eV or more, counted from the valence-band top into the gap. Only with the Fermi level at that value would interstitial Sc (3+) cost nothing. This is with chemical potentials, counted from the elements at 0 K, of −5.49 eV for Y, −4.92 eV for Sc and 0.00 eV for Se, in equilibrium with elemental Se, solid Sc₂Se₃ from the Materials Project and solid Y₂Se₃ from the Materials Project.", "In that growth, with the Fermi level at the valence-band top, the formation energies, in the order in which the donors would pin it, are 0.30 eV for interstitial Sc (3+), 0.69 eV for interstitial Y (3+), 2.42 eV for Sc on Se (5+), 2.69 eV for Y on Se (5+), 1.14 eV for interstitial Sc (2+, spin 1/2), 0.57 eV for Se on Sc (+), 1.17 eV for the Se vacancy (2+), 3.18 eV for Sc on Se (4+, spin 1/2), 4.84 eV for Y on Se (4+, spin 1/2), 1.44 eV for Se on Y (+), 5.17 eV for Sc on Se (3+), 5.41 eV for Y on Se (3+), 6.95 eV for Sc on Se (2+, spin 1/2) and 8.36 eV for Sc on Se (+). Interstitial Sc (3+) has 6 Se at 2.57 to 2.92 Å.", "n-type limit: −0.61 eV, counted from the conduction-band bottom into the gap, and so inside the band. Only with the Fermi level there would the Y vacancy (3−) cost nothing. This is with chemical potentials, counted from the elements at 0 K, of −2.45 eV for Y, −1.88 eV for Sc and −2.03 eV for Se, in equilibrium with solid Sc₂Se₃ from the Materials Project, solid Y₂Se₃ from the Materials Project and solid Sc₃Se₄ (structure by analogy). The limit depends on how stable solid Sc₃Se₄ really is, for which only a predicted structure was used.", "In that growth, with the Fermi level at the conduction-band bottom, the formation energies, in the order in which the acceptors would pin it, are 1.84 eV for the Y vacancy (3−), 2.11 eV for the Sc vacancy (3−), 2.76 eV for the Y vacancy (2−, spin 1/2), 5.11 eV for Se on Sc (3−), 3.59 eV for interstitial Se (2−), 5.55 eV for Se on Y (3−), 5.95 eV for Se on Y (2−, spin 1/2), 3.72 eV for interstitial Se (−, spin 1/2), 5.38 eV for Se on Sc (−) and 6.06 eV for Se on Y (−). Around the Y vacancy (3−), its 8 nearest Se (at first 2.87 to 3.14 Å away) move by up to 0.2 Å outwards.", "Se on Y (3+), Se on Y (2+), Se on Sc (3+) and Se on Sc (2+) are left out, since each doesn't hold that charge here, and takes electrons from the valence band or from distant atoms. Y on Se (+), Y on Se (2+), the Se vacancy (2−), the Se vacancy (−), Se on Y (5−), Se on Y (4−), Se on Sc (5−), Se on Sc (4−), Y on Se (−) and Sc on Se (−) are left out, since each doesn't hold that charge here, and gives electrons to the conduction band or to distant atoms. Whether a defect holds a charge was tested only in PBEsol or r²SCAN, so a state that is left out might be held with the Fermi level between r²SCAN's band edge and HSE06's. The n-type limit lies beyond r²SCAN's own band edge, so such a state could pin the Fermi level sooner. A hole or an electron in a wide orbital that is made of a band's own states is taken to move with that band's edge from r²SCAN to HSE06. The formation energies above include that change, which is 0.18 eV for interstitial Sc (2+, spin 1/2), 0.36 eV for Sc on Se (+), 0.18 eV for Sc on Se (4+, spin 1/2) and 0.21 eV for the Y vacancy (2−, spin 1/2).", "The remaining notes are on the crystal's structure and ground state.", "At its size, the gap in r²SCAN is typically 20 to 40% too narrow, by our tests, and can be under half the real one."]}, "run_times": {"this_property": ["Our DFT code, r²SCAN single point (20 atoms, 24 k-points): 44 s on 4 vCPUs (Intel Xeon).", "Our DFT code, HSE06 single point (20 atoms, 48 k-points): 3.9 min on 32 vCPUs (Intel Xeon).", "Our DFT code, r²SCAN single point with band energies (20 atoms, 48 k-points, bands at 4 k-points): 11 s on 16 vCPUs (AMD EPYC).", "Our DFT code, r²SCAN DFPT Γ-point phonons, permittivity and Born charges with their ground state (20 atoms, 90 k-points, further k-points of its own for the field's response): 5.5 min on 16 vCPUs (AMD EPYC).", "pydefect, finite-size charge corrections, 149 runs: 2 to 4 s each on 4 vCPUs, summing to 5.2 min.", "Its runs, timed or not, include those on the perfect crystal, and any on an element, but not those behind its hull of competing phases."]}}